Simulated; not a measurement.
{"formula": "Bi2CrSe4Cl", "space_group": "C2/m", "property": "electric field gradients and quadrupole couplings", "method": {"name": "r²SCAN+rVV10", "program": "dft", "known_error": "In our tests on 74 crystals, none a known magnet or with a U, 83 quadrupole couplings lay typically 10% from the measured ones, but small ones can be far off, and in four salts with nearly degenerate d orbitals Fe's Mössbauer splittings were mostly 1.6 to 3 times too large."}, "notes": ["The gradients are for atoms at rest. Vzz is the tensor's principal value of largest size. A coupling is the size of eQVzz/h, for the isotope's tabulated quadrupole moment Q (Stone, IAEA, INDC(NDS)-0833, 2021, and for Bi arXiv:2503.19488). A site's number counts its element's sites in the structure's order. The gradients are calculated with harder PAW data than usual, which can change the gradients at elements other than Bi by about a tenth.", "Spin–orbit coupling is left out, which can move the gradients at and beside Bi. In our tests it moved some heavy elements' by next to nothing, and Bi's in Bi₂Se₃ by over half.", "The gradients are those of the magnetic state, whose order, uneven filling of the orbitals or slight distortion can give a site a gradient or an asymmetry that the structure's symmetry forbids. Where it makes a site's atoms differ, the largest is given. An NQR line leaves out the hyperfine field of that order, which would split it.", "The remaining notes are on the crystal's structure and ground state.", "Without spin–orbit coupling, the gap in r²SCAN+rVV10 of a compound of Pb, Bi or Po can be far wider than the real one, as it is in PbTe and Bi₂Te₃.", "With spin–orbit coupling a gap in r²SCAN+rVV10 is usually too narrow, so it needn't be nearer the real one than the gap without.", "r²SCAN+rVV10 can choose the wrong magnetic order, or give one to a crystal that really has none."], "caution": "Some of these results are doubtful; see the notes after them.", "values": {"sites": {"Bi": {"Vzz_1e21_V_per_m2": -21.7, "asymmetry": 0.87, "Vzz_axis": "at 50° to its shortest bond (to Se)", "isotope": "209Bi", "quadrupole_coupling_size_MHz": 222, "highest_NQR_line_MHz": 34.6}, "Cr": {"Vzz_1e21_V_per_m2": -1.6, "asymmetry": 0.69, "isotope": "53Cr", "quadrupole_coupling_size_MHz": 5.81, "highest_NQR_line_MHz": 3.13}, "Se1": {"Vzz_1e21_V_per_m2": -13.6, "asymmetry": 0.07}, "Se2": {"Vzz_1e21_V_per_m2": 6.33, "asymmetry": 0.36}, "Cl": {"Vzz_1e21_V_per_m2": -7.45, "asymmetry": 0.59, "isotope": "35Cl", "quadrupole_coupling_size_MHz": 14.7, "highest_NQR_line_MHz": 7.77}}}, "structure": {"cell": {"a": 12.432, "b": 3.911, "c": 8.998, "beta": 116.66}, "sites": [["Bi", "4i", 0.2027, 0, 0.7272], ["Cr", "2a", 0, 0, 0], ["Se", "4i", 0.1526, 0, 0.3072], ["Se", "4i", 0.3859, 0, 0.0538], ["Cl", "2d", 0, 0.5, 0.5]], "relaxed_in": "r²SCAN+rVV10", "starting_structure": "a calculated one, made by putting other elements into a structure from the Materials Project or the Crystallography Open Database and relaxing it with the learned potential PET-OMat"}, "ground_state": {"method": "r²SCAN+rVV10", "program": "dft", "energy_above_hull_meV_per_atom": 12, "magnetic_order": "antiferromagnetic"}, "notes_on_the_results": {"notes": ["By Löwdin's projections, Bi's p orbital along the axis of Vzz holds 0.80 electrons, and the two across it 0.73 each on average. These counts move charge from anions to cations, so they compare only between sites with like neighbours, and to about 0.03 electron. In our tests an imbalance of under 0.2 electron followed the gradient poorly.", "Where the asymmetry is near 1, Vzz's sign and axis say little."]}, "run_times": {"this_property": ["r²SCAN+rVV10 single point with electric field gradients (16 atoms, 120 k-points, spin-polarised, 800 eV cutoff): 56 s on 16 vCPUs (AMD EPYC).", "r²SCAN+rVV10 single point (16 atoms, 120 k-points, spin-polarised): 64 s on 16 vCPUs (Intel Xeon).", "Together these used 32 vCPU-minutes."]}}